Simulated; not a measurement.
{"formula": "PaHSeBr", "space_group": "R3m", "property": "one free layer's structure and bands, and the energy to peel it off the crystal", "method": {"name": "r²SCAN+rVV10", "program": "dft", "known_error": "Layers with moments or a Hubbard U are all but untested against measurement, and in our tests of r²SCAN+rVV10 on others its exfoliation energies lay within the wide scatter of measurements for three crystals and 35% under the one measurement for a fourth, and of gapless layers only graphene has been compared, whose work function it put 0.3 eV too low."}, "notes": ["The layer is polar, so its work functions are for its lower face and then its upper one, by the heights in its structure.", "The layer's values leave out spin–orbit coupling.", "The free layer keeps the order of spins that it has within the crystal, and no other was tried.", "r²SCAN can give a metal moments that the real one lacks, so the layer's may be false, and so may the bands that it has with them.", "With f moments and little or no gap, the free layer can settle with other f orbitals filled than the crystal has, which isn't checked directly, and which probably made an exfoliation energy about 75% too large in one test.", "The shortest contact between the crystal's layers is Se–Br.", "The layer was relaxed with about 14 Å of vacuum between its images, keeping its symmetry, and wasn't tested for distortions or unstable vibrations. Its cell is converged to about 0.3% by its stress, with any steps made between relaxations in fixed cells.", "The space group and the ground state are the bulk crystal's, as are the sizes of the errors in the later notes, though their warnings about the method hold for the layer too.", "The remaining notes are on the crystal's structure and ground state.", "Few compounds of Pa have been made, so a missing competing phase is likelier than usual.", "A partly filled 5f shell has several states in r²SCAN, and a calculation can end in one that is up to 0.1 eV per atom above the lowest, with another gap and another ranking of the magnetic orders.", "r²SCAN puts the filled 5f levels of protactinium too high and the empty ones too low, which can close a gap, and then makes its magnetic order unreliable.", "r²SCAN+rVV10 can give a metal moments that are too large, or that the real one lacks, and can choose the wrong order."], "caution": "The crystal's structure or ground state is in some doubt; see the notes after the results.", "values": {"exfoliation_energy_meV_per_Å2": 18.4, "exfoliation_energy_meV_per_atom": 61, "layer_band_gap_eV": 0.0, "layer_gap_of_one_spin_eV": 2.76, "layer_work_function_eV": [3.85, 4.95], "layer_step_in_vacuum_level_eV": 1.1, "layer_magnetic_order": "ferromagnetic", "layer_net_moment_μB_per_formula_unit": 1.0, "layer_thickness_between_outermost_nuclei_Å": 3.74, "layer_strain_when_freed_percent": 0.0, "layer_spacing_in_the_crystal_Å": 6.82, "shortest_contact_between_layers_Å": 3.83}, "structure": {"free_layer": {"layer_group_in_its_standard_setting": "p3m1", "cell": {"a": 3.921, "b": 3.921, "gamma": 120.0}, "columns": ["element", "x", "y", "height_Å", "moment_within_its_sphere_μB"], "atoms": [["Pa", 0.3333, 0.6667, 0.158, 0.74], ["H", 0.6667, 0.3333, 0.011, 0.02], ["Se", 0.0, 0.0, 1.872, -0.04], ["Br", 0.0, 0.0, -1.872, -0.01]], "relaxed_in": "r²SCAN+rVV10"}, "bulk_crystal": {"cell": {"a": 3.921, "c": 20.468}, "sites": [["Pa", "3a", 0, 0, 0], ["H", "3a", 0, 0, 0.3271], ["Se", "3a", 0, 0, 0.7512], ["Br", "3a", 0, 0, 0.5689]], "relaxed_in": "r²SCAN+rVV10", "starting_structure": "a calculated one from the Alexandria database"}}, "ground_state": {"method": "r²SCAN+rVV10", "program": "dft", "energy_above_hull_meV_per_atom": 4, "magnetic_order": "ferromagnetic", "kind_of_order_is_decided_in_this_method": false}, "notes_on_the_results": {"notes": ["The layer is a half-metal, whose Fermi level lies in the gap of one spin.", "The remaining notes are on the crystal's structure and ground state.", "The ground state's moments on protactinium are the spins alone, without the orbital moments that spin–orbit coupling brings. The real moments on protactinium, and their order, may be quite different, or they may vanish.", "The magnetic order is undecided, since the lowest states are too close to rank with confidence."]}, "run_times": {"this_property": ["r²SCAN+rVV10 single point, 4 runs (4 atoms, 1,960 k-points, spin-polarised): 15 to 71 s each on 16 vCPUs, summing to 3.0 min.", "r²SCAN+rVV10 single point, 2 runs (4 atoms, 196 k-points, spin-polarised, cell with vacuum): 21 to 31 s each on 4 vCPUs (Intel Xeon).", "r²SCAN+rVV10 relaxation in a fixed cell, 3 runs (4 atoms, spin-polarised): from 15 s (196 k-points, cell with vacuum, 4 steps) to 33 s (1,960 k-points, 3 steps) on 16 vCPUs, summing to 66 s.", "r²SCAN+rVV10 single point with band energies (4 atoms, 196 k-points, bands at 115 k-points, spin-polarised, cell with vacuum): 15 s on 16 vCPUs (Intel Xeon).", "r²SCAN+rVV10 single point with band energies (4 atoms, 196 k-points, bands at 24 k-points, spin-polarised, cell with vacuum): 26 s on 4 vCPUs (Intel Xeon).", "Together these used 76 vCPU-minutes."]}}